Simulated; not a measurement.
{"formula": "Rb2ZrCl6", "space_group": "Fm-3m", "property": "lattice thermal conductivity", "of": {"temperature_K": 600}, "method": {"name": "the phonons' Boltzmann equation with three-phonon, four-phonon and isotope scattering, and wave-like tunnelling between branches, on forces from r²SCAN+rVV10", "program": "The DFT code, phono3py 4.13 and FourPhonon 1.3, with our own scripts for the force constants", "known_error": "In our tests near 300 K, some in PBEsol, crystals that were too anharmonic for this method or had imaginary modes came out at 0.3 to 4 times the measured value."}, "notes": ["Wavevectors q are in the reciprocal axes of the conventional cell.", "The remaining notes are on the crystal's structure and ground state.", "The gap of a halide in r²SCAN+rVV10 is typically 25 to 35% too narrow, by our tests."], "caution": "Some of these results are doubtful; see the notes after them.", "structure": {"cell": {"a": 10.053}, "sites": [["Rb", "8c", 0.25, 0.25, 0.25], ["Zr", "4a", 0, 0, 0], ["Cl", "24e", 0.2454, 0, 0]], "relaxed_in": "r²SCAN+rVV10", "starting_structure": "a measured one from the Crystallography Open Database"}, "values": {"conductivity_W_per_m_K": null}, "ground_state": {"method": "r²SCAN+rVV10", "program": "dft", "energy_above_hull_meV_per_atom": 0, "magnetic_order": "none"}, "notes_on_the_results": {"notes": ["The conductivity isn't settled, since in displacements as large as thermal motion's at 600 K the cubic forces are 31.0% of the harmonic ones, and we trust force constants of the lattice at rest only up to 30%. The fitted force constants give no imaginary phonon.", "Its phonons' widths are on average 35.7% of their frequencies, counting none as over 100%, where we trust this perturbation theory only up to 8%. Without four-phonon scattering, whose calculated rates are unsure once they are so high, the mean width would be 15.1%. The solution itself came to 0.30 W/(m K), as a mean over directions. That and the figures below may be far off, and count as no values. In our tests, crystals that were too anharmonic mostly came out at 0.4 to 0.9 times their measured conductivities, but CuI at 4 times. The force constants were fitted to the forces in 56 randomly displaced supercells, with Born charges found by perturbation theory with r²SCAN.", "The heat capacity is 1.45 MJ/(m³ K). In displacements as large as classical thermal motion's, the cubic forces are 31% of the harmonic ones. The strongest bonds set that figure, which says little of a loosely held atom. Over all the modes, most of which carry little heat, the phonons' widths are on average 35.7% of their frequencies, and would be 15.1% without four-phonon scattering. Four-phonon collisions make 42% of the scattering of those that carry the heat.", "Half of the heat is carried by phonons below 34 cm⁻¹, and nine tenths below 317, in a spectrum that reaches 359 and whose widest gap runs from 168 to 263. Half is carried by free paths of over 0.81 nm, in modes that hold 2.3% of the heat capacity. Half is carried by phonons that are faster than 1.6 km/s, and half by those that live longer than 0.54 ps. These medians follow whichever modes still carry the heat, so more scattering can raise them.", "By frequency, in steps of 50 cm⁻¹ from zero, the shares of the heat are 66, 13, 1, 3, 0, 3 and 12%, with 2% above 350. By branch, counted from the lowest at each wavevector, the first 6 carry 22, 23, 14, 6, 2 and 3%, and the other 21 together 30%.", "These are the 8 modes with the largest shares of the heat on this mesh of 1,331 wavevectors, each with its number of equivalent wavevectors, its frequency, speed and lifetime, and their joint share: branch 3 at q = (1/11, 1/11, 1/11), ×8, 17 cm⁻¹, 3.2 km/s, 3.0 ps, 5.7%; branch 3 at q = (2/11, 0, 0), ×6, 18 cm⁻¹, 2.9 km/s, 3.7 ps, 3.8%; branch 1 at q = (1/11, 1/11, 1/11), ×8, 8 cm⁻¹, 1.6 km/s, 7.8 ps, 3.5%; branch 2 at q = (1/11, 1/11, 1/11), ×8, 8 cm⁻¹, 1.6 km/s, 7.8 ps, 3.5%; branch 1 at q = (3/11, 1/11, 1/11), ×24, 17 cm⁻¹, 1.8 km/s, 2.2 ps, 2.9%; branch 2 at q = (3/11, 1/11, 1/11), ×24, 18 cm⁻¹, 1.7 km/s, 1.9 ps, 2.1%; branch 1 at q = (2/11, 2/11, 0), ×12, 12 cm⁻¹, 1.4 km/s, 4.2 ps, 1.8%; branch 2 at q = (2/11, 2/11, 0), ×12, 17 cm⁻¹, 1.9 km/s, 2.3 ps, 1.7%. The modes nearest Γ also stand for the longer waves that the mesh misses, so their shares, and those of the lowest frequencies, depend on the mesh. The four-phonon rates are sampled at random, so the lifetime and share of a mode that is scattered mostly that way can be far off.", "It would be 40% higher without four-phonon scattering, the same with one isotope of each element, and the same by relaxation times, which treat every collision as resisting the flow. Tunnelling between modes gives 67% of it, or 0.20 W/(m K), which is left out of the shares of the heat above. Our own correction for the longest sound waves, which phono3py's mesh samples poorly, gives 3% of the conductivity. In grains of 100 nm, whose walls scatter every phonon, it is 0.30 W/(m K), or 100% as much. That includes 0.20 W/(m K) of tunnelling, which was calculated again with the walls' scattering added to the modes' widths. Of the heat in those grains, tunnelling aside, half is carried below 36 cm⁻¹ and nine tenths below 318, and the lowest three branches carry 58%. Tunnelling isn't calculated again for the mean values without four-phonon scattering and with one isotope of each element, but is held at 0.20 W/(m K).", "By the fitted force constants, the lowest optical mode at Γ is 26 cm⁻¹, with 100% of its kinetic energy on Cl; and the lowest mode of the waves that double the cell, at X, is 30 cm⁻¹, moving the atoms mostly across the wavevector, with 100% of its kinetic energy on Cl. Under 40 cm⁻¹ the fit can be off by tens of cm⁻¹, and can hide a weak instability. A mode can be low because its atoms are heavy, so these shares needn't show which atom is held most loosely.", "At 600 K its phonons are strongly damped. Heat then also shifts their frequencies, which is left out, and can change the value by a third or more.", "A separate calculation of its harmonic spectrum, by frozen waves, found no imaginary mode at its own wavevectors."]}, "run_times": {"this_property": ["Drawing of randomly displaced supercells: 1 s on 4 vCPUs (AMD EPYC).", "r²SCAN+rVV10 single point, 40 runs: from 9 s (27 atoms, 4 k-points) to 17 s (45 atoms, 2 k-points) on 4 vCPUs (AMD EPYC), summing to 8.7 min.", "r²SCAN+rVV10 single point, 20 runs: from 5 s (45 atoms, 4 k-points) to 11 s (45 atoms, 2×2×2 k-mesh) on 16 vCPUs (AMD EPYC), summing to 2.6 min.", "r²SCAN DFPT permittivity and Born charges with their ground state (9 atoms, 4×4×4 k-mesh, further k-points of its own for the field's response): 18 s on 4 vCPUs (AMD EPYC).", "phono3py and FourPhonon, phonon Boltzmann transport with three-phonon scattering and randomly sampled four-phonon processes, after a fit of force constants to given forces (9 atoms, 1,331 three-phonon q-points): 61 s on 16 vCPUs (AMD EPYC).", "Together these used 94 vCPU-minutes."]}}